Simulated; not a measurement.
{"material": "amorphous SiO₂/largely crystalline HfO₂ with an oxide layer of Ga", "family": "dipole layers between amorphous silica and largely crystalline hafnia", "design": {"dopant": "Ga", "codopant": null, "share": 50}, "added_cations_1e14_per_cm2": {"Ga": 7.26}, "method": "Learned potentials made this structure. NEP89 quenched the two films, and PET-MAD relaxed them, and then, with every mass set to 25 u, melted the middle of the stack at 5000 K, held it at 3200 K for 4.5 ps, cooled it to 1400 K in 9 ps and then to 100 K, and relaxed it. r²SCAN at 500 eV (PAW, Γ point, dipole correction) then relaxed it for up to 12 steps, towards 0.12 eV/Å. Atoms tagged 0 stayed where the potentials put them, and those tagged 2 moved as one body. The undoped stacks' and crystalline oxides' values were calculated beforehand in the DFT code, with the same PAW files. A threshold shift is the vacuum step of a blank, which is the same stack with a layer of HfO₂, less this stack's.", "check_against_measurements": "This method missed its check: for six elements, differences between mean shifts were 0.32 V off, where 0.25 was allowed and predicting no change gives 0.44. That supports a large change's direction, and not its size. The other quantities are unchecked. No measured shift was compared for Ga.", "limits": "There is no silicon channel, gate metal or fixed charge, and the layer was put at the interface by hand. The potentials have no explicit long-range electrostatics. PET-MAD's energies favour large dipoles more than r²SCAN's do, so it probably exaggerates differences between layers. The slab's free faces can set its gap. The melt's height is fixed by an assumed volume for each oxide, which the added thickness mostly repeats.", "note": "This is one small glass. Its step scatters from glass to glass by 0.6 to 1.2 V, depending on the layer, so only the mean of many is a prediction. A state's shares are as the DFT code divides it among the atoms, and another division would give other shares.", "zero_of_the_shifts": "The blank only adds HfO₂ to HfO₂, which should shift nothing, yet its vacuum step lies 0.26 ± 0.05 V from that of the stack with no layer, for an unknown cause. So the zero of these shifts is unsure by about that much, and those from the blank were mostly more negative than the measured ones.", "threshold_shift_of_all_cells_V": {"mean": 0.137, "standard_error": 0.067, "cells": 128, "mean_from_the_stack_with_no_layer": 0.402}, "r2SCAN": {"vacuum_step_hafnia_less_silica_eV": -2.293, "slab_gap_eV": 3.825, "highest_filled_state_shares": {"Si": 0.03, "O": 0.95, "Hf": 0.01, "Ga": 0.01}, "lowest_empty_state_shares": {"Si": 0.01, "O": 0.5, "Hf": 0.33, "Ga": 0.16}, "threshold_shift_V": 1.045, "largest_force_left_eV_per_angstrom": 0.103, "dopants": {"Ga": {"effective_coordination_number": 4.25, "oxygen_bond_angstrom": 1.897, "share_of_its_oxygens_on_Si": 0.36, "share_of_its_oxygens_on_Hf": 0.55}}, "Si_O_Si_bridges": 41, "oxygens_on_one_Si": 14, "O_O_bonds": 0}, "structure_from_the_learned_potentials": {"cell_angstrom": [10.5, 10.5, 28.0], "elements": "Si O O O O O O Si O Si O O Si O Si Si O O O O O O O Si O Si Si Si O Si O O Si O Si O O O Si Si O O O O O O Si Si O O O O O O Si Si O O O O O Si Si O O O O Si O Si O Si Hf O O Hf O O Hf Hf Hf O O Hf O O Hf O O O O O O Hf Hf O O Hf O O O O O O O O Hf O O Hf O O Hf Hf O O Hf O O O O O O Hf O Hf O O O Hf O O O Hf Hf Hf Hf O O O O O Hf Hf O O Ga Ga Ga O O O Ga O Ga Ga O O O Ga O O Ga O", "tags": "11101010101011101001100101010110001111101001011000011100110100110100000121111222111222112121221211121112111222122122121122212111121221212121222211111111111111111111", "positions_angstrom": [[6.932, 10.434, 15.781], [3.066, 10.19, 10.884], [7.302, 4.078, 12.462], [4.388, 4.452, 5.946], [0.77, 9.151, 11.484], [7.135, 4.186, 5.879], [1.845, 4.877, 10.779], [8.097, 5.47, 6.255], [5.348, 0.392, 15.479], [2.338, 1.19, 5.691], [6.362, 1.36, 9.64], [5.652, 2.505, 7.324], [5.364, 7.069, 9.442], [6.844, 6.432, 9.817], [8.366, 3.429, 11.423], [0.326, 8.301, 8.316], [8.847, 9.273, 12.08], [5.387, 7.601, 7.924], [7.51, 8.94, 6.857], [6.54, 10.169, 11.587], [3.98, 5.45, 12.234], [2.685, 3.723, 7.659], [7.8, 0.941, 7.448], [1.054, 3.445, 10.897], [9.202, 10.196, 5.302], [6.564, 1.207, 11.208], [0.176, 9.542, 5.633], [9.683, 6.698, 13.856], [9.549, 5.746, 5.554], [5.62, 8.896, 11.86], [7.938, 3.98, 9.952], [5.148, 8.707, 5.662], [6.307, 1.23, 8.095], [0.181, 9.492, 7.248], [2.142, 8.909, 10.654], [4.096, 6.059, 9.675], [9.764, 8.131, 9.628], [5.139, 8.35, 10.412], [7.358, 5.126, 8.992], [5.132, 10.328, 5.918], [8.008, 1.833, 11.563], [1.743, 5.409, 5.718], [5.978, 4.854, 8.16], [2.62, 7.458, 11.268], [0.517, 6.892, 7.525], [3.536, 1.996, 9.328], [3.094, 5.936, 10.956], [0.481, 6.482, 5.951], [0.49, 7.967, 5.166], [2.345, 2.781, 5.233], [3.814, 0.568, 5.373], [4.47, 9.399, 12.909], [1.737, 8.654, 9.089], [10.025, 3.57, 11.492], [2.765, 4.144, 6.088], [6.256, 7.944, 6.593], [6.277, 7.652, 12.649], [9.89, 6.916, 12.209], [8.501, 5.274, 7.83], [5.231, 1.964, 11.835], [6.557, 0.323, 5.256], [7.849, 10.387, 6.186], [8.857, 9.544, 13.679], [9.965, 0.135, 14.194], [1.267, 0.123, 5.061], [1.031, 2.684, 9.451], [5.297, 0.058, 7.544], [2.272, 2.344, 8.404], [1.971, 1.234, 7.274], [5.749, 4.013, 6.77], [7.004, 6.656, 5.975], [9.91, 8.304, 11.292], [10.005, 2.071, 22.504], [3.237, 9.186, 16.641], [9.624, 2.865, 18.812], [9.465, 4.91, 18.384], [6.83, 9.197, 16.82], [3.608, 3.82, 22.93], [2.165, 7.319, 21.409], [4.756, 5.568, 22.496], [4.76, 2.4, 15.917], [8.846, 4.136, 16.575], [4.856, 7.696, 18.669], [10.004, 5.57, 22.512], [6.005, 5.569, 20.912], [6.047, 0.318, 22.878], [0.768, 1.692, 18.687], [2.22, 3.282, 19.187], [8.856, 7.322, 22.939], [1.945, 7.794, 19.213], [8.859, 0.327, 22.938], [2.322, 0.376, 19.306], [8.857, 3.819, 22.934], [4.754, 9.066, 22.502], [0.132, 8.584, 18.845], [0.755, 9.064, 20.927], [5.84, 2.345, 17.787], [7.78, 2.011, 18.208], [0.86, 3.416, 14.351], [0.798, 3.822, 22.877], [9.732, 6.859, 18.523], [0.639, 8.809, 16.834], [10.167, 0.035, 18.755], [3.283, 9.067, 21.115], [7.262, 7.306, 19.319], [3.001, 6.314, 17.038], [5.896, 5.711, 18.786], [8.535, 2.072, 21.115], [0.799, 0.32, 22.877], [7.421, 7.321, 21.405], [9.215, 8.159, 14.429], [3.607, 7.318, 22.929], [10.006, 9.07, 22.514], [6.44, 9.082, 18.758], [8.534, 9.073, 21.128], [3.279, 5.569, 21.113], [0.834, 10.499, 15.515], [0.762, 2.07, 20.921], [7.486, 4.249, 19.066], [7.446, 0.36, 19.274], [0.753, 5.573, 20.925], [3.286, 2.068, 21.12], [6.048, 3.825, 22.877], [4.171, 2.03, 18.99], [3.608, 0.317, 22.933], [3.393, 9.082, 18.576], [6.51, 3.14, 15.072], [2.522, 0.873, 14.654], [4.121, 2.852, 13.974], [7.422, 0.322, 21.41], [3.707, 4.125, 16.208], [8.533, 5.572, 21.124], [6.047, 7.315, 22.873], [1.839, 7.432, 15.775], [7.418, 3.822, 21.405], [3.763, 9.663, 14.68], [4.754, 2.069, 22.509], [6.243, 5.675, 16.781], [6.008, 2.075, 20.926], [0.788, 4.586, 17.363], [0.798, 7.321, 22.887], [6.008, 9.065, 20.92], [2.17, 3.818, 21.404], [2.171, 0.318, 21.406], [7.451, 10.071, 14.295], [4.438, 4.345, 18.828], [5.731, 3.576, 13.293], [2.314, 2.577, 13.758], [3.538, 1.427, 11.015], [5.642, 5.304, 14.325], [3.357, 1.801, 17.276], [7.882, 1.051, 16.5], [4.941, 6.617, 13.256], [2.076, 2.464, 11.874], [0.117, 3.517, 15.955], [2.716, 4.555, 17.795], [1.841, 8.98, 14.479], [3.931, 7.311, 14.778], [4.839, 10.461, 18.917], [7.373, 4.81, 15.368], [0.601, 6.417, 14.663], [8.617, 5.603, 14.307], [4.532, 5.783, 15.882], [0.51, 1.725, 16.639]]}, "structure_after_r2SCAN": {"cell_angstrom": [10.5, 10.5, 28.0], "elements": "Si O O O O O O Si O Si O O Si O Si Si O O O O O O O Si O Si Si Si O Si O O Si O Si O O O Si Si O O O O O O Si Si O O O O O O Si Si O O O O O Si Si O O O O Si O Si O Si Hf O O Hf O O Hf Hf Hf O O Hf O O Hf O O O O O O Hf Hf O O Hf O O O O O O O O Hf O O Hf O O Hf Hf O O Hf O O O O O O Hf O Hf O O O Hf O O O Hf Hf Hf Hf O O O O O Hf Hf O O Ga Ga Ga O O O Ga O Ga Ga O O O Ga O O Ga O", "tags": "11101010101011101001100101010110001111101001011000011100110100110100000121111222111222112121221211121112111222122122121122212111121221212121222211111111111111111111", "positions_angstrom": [[6.995, 10.359, 15.709], [3.085, 10.176, 10.883], [7.359, 4.042, 12.451], [4.388, 4.452, 5.946], [0.786, 9.138, 11.467], [7.135, 4.186, 5.879], [1.846, 4.865, 10.751], [8.097, 5.47, 6.255], [5.422, 0.337, 15.417], [2.338, 1.19, 5.691], [6.369, 1.372, 9.635], [5.652, 2.505, 7.324], [5.368, 7.032, 9.422], [6.846, 6.404, 9.821], [8.402, 3.393, 11.395], [0.326, 8.301, 8.316], [8.865, 9.234, 12.027], [5.387, 7.601, 7.924], [7.51, 8.94, 6.857], [6.589, 10.126, 11.522], [3.982, 5.422, 12.196], [2.685, 3.723, 7.659], [7.8, 0.941, 7.448], [1.077, 3.426, 10.882], [9.202, 10.196, 5.302], [6.605, 1.171, 11.186], [0.176, 9.542, 5.633], [9.754, 6.687, 13.813], [9.549, 5.746, 5.554], [5.68, 8.85, 11.819], [7.947, 3.945, 9.933], [5.148, 8.707, 5.662], [6.307, 1.23, 8.095], [0.181, 9.492, 7.248], [2.158, 8.898, 10.638], [4.092, 6.035, 9.647], [9.769, 8.113, 9.609], [5.145, 8.308, 10.398], [7.365, 5.105, 8.989], [5.132, 10.328, 5.918], [8.049, 1.794, 11.54], [1.743, 5.409, 5.718], [5.978, 4.854, 8.16], [2.628, 7.442, 11.247], [0.517, 6.892, 7.525], [3.548, 1.997, 9.316], [3.093, 5.919, 10.928], [0.481, 6.482, 5.951], [0.49, 7.967, 5.166], [2.345, 2.781, 5.233], [3.814, 0.568, 5.373], [4.54, 9.366, 12.862], [1.744, 8.648, 9.079], [10.052, 3.548, 11.478], [2.765, 4.144, 6.088], [6.256, 7.944, 6.593], [6.339, 7.607, 12.607], [9.94, 6.891, 12.169], [8.501, 5.274, 7.83], [5.278, 1.922, 11.827], [6.557, 0.323, 5.256], [7.849, 10.387, 6.186], [8.922, 9.528, 13.611], [10.014, 0.146, 14.096], [1.267, 0.123, 5.061], [1.029, 2.662, 9.444], [5.297, 0.058, 7.544], [2.272, 2.344, 8.404], [1.971, 1.234, 7.274], [5.749, 4.013, 6.77], [7.004, 6.656, 5.975], [9.939, 8.275, 11.256], [10.116, 1.94, 22.406], [3.362, 9.074, 16.554], [9.726, 2.769, 18.735], [9.556, 4.816, 18.302], [6.895, 9.099, 16.718], [3.718, 3.689, 22.833], [2.276, 7.188, 21.311], [4.866, 5.438, 22.399], [4.852, 2.338, 15.86], [8.935, 4.079, 16.494], [4.96, 7.573, 18.592], [10.114, 5.44, 22.415], [6.116, 5.438, 20.814], [6.158, 0.187, 22.78], [0.871, 1.593, 18.592], [2.317, 3.175, 19.11], [8.966, 7.191, 22.842], [2.049, 7.674, 19.123], [8.97, 0.196, 22.841], [2.425, 0.255, 19.213], [8.967, 3.688, 22.836], [4.865, 8.935, 22.405], [0.244, 8.486, 18.746], [0.866, 8.933, 20.83], [5.939, 2.229, 17.731], [7.874, 1.906, 18.149], [0.941, 3.406, 14.3], [0.909, 3.691, 22.779], [9.839, 6.771, 18.45], [0.761, 8.743, 16.759], [10.271, -0.053, 18.672], [3.394, 8.936, 21.017], [7.367, 7.186, 19.226], [3.09, 6.24, 16.978], [5.975, 5.604, 18.696], [8.645, 1.941, 21.017], [0.91, 0.19, 22.78], [7.531, 7.19, 21.308], [9.348, 8.173, 14.387], [3.718, 7.188, 22.832], [10.117, 8.939, 22.417], [6.545, 8.962, 18.66], [8.644, 8.942, 21.03], [3.39, 5.438, 21.016], [0.878, 10.424, 15.412], [0.872, 1.939, 20.824], [7.58, 4.135, 18.977], [7.556, 0.223, 19.18], [0.864, 5.443, 20.828], [3.397, 1.937, 21.023], [6.159, 3.695, 22.78], [4.274, 1.898, 18.91], [3.718, 0.186, 22.836], [3.498, 8.953, 18.481], [6.59, 3.082, 15.021], [2.572, 0.828, 14.591], [4.184, 2.8, 13.937], [7.532, 0.191, 21.313], [3.791, 4.044, 16.161], [8.643, 5.441, 21.027], [6.158, 7.184, 22.776], [1.947, 7.36, 15.684], [7.529, 3.691, 21.308], [3.823, 9.635, 14.615], [4.865, 1.938, 22.412], [6.315, 5.588, 16.706], [6.119, 1.944, 20.829], [0.882, 4.5, 17.317], [0.908, 7.19, 22.789], [6.119, 8.934, 20.823], [2.28, 3.688, 21.307], [2.281, 0.187, 21.309], [7.505, 10.017, 14.219], [4.535, 4.227, 18.762], [5.79, 3.51, 13.246], [2.379, 2.543, 13.719], [3.574, 1.406, 10.986], [5.694, 5.244, 14.248], [3.453, 1.69, 17.203], [7.956, 0.961, 16.433], [4.994, 6.565, 13.182], [2.116, 2.456, 11.844], [0.192, 3.455, 15.896], [2.812, 4.48, 17.742], [1.915, 8.931, 14.413], [3.985, 7.238, 14.701], [4.945, 10.328, 18.835], [7.443, 4.756, 15.288], [0.67, 6.369, 14.6], [8.659, 5.631, 14.276], [4.599, 5.71, 15.805], [0.586, 1.652, 16.55]]}, "run_times": ["melt and quench of 2 cells with the learned potential PET-MAD, 64 runs (164 atoms): 2,658 to 6,344 s each on 4 vCPUs (AMD EPYC, Intel Xeon).", "r²SCAN relaxation, 128 runs (164 atoms): 89 to 1,094 s each on 16 vCPUs (AMD EPYC, Intel Xeon).", "HSE06 single point, 4 runs (164 atoms): 358 to 728 s each on 16 vCPUs (AMD EPYC, Intel Xeon)."]}